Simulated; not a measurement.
{"formula": "KNa2NpO5", "space_group": "Immm", "property": "electric field gradients and quadrupole couplings", "method": {"name": "r²SCAN", "program": "dft", "known_error": "In our tests on 74 crystals, 83 quadrupole couplings of various elements lay typically 10% from the measured ones, and within 25% four times in five, though small ones can be far off."}, "notes": ["The gradients are for atoms at rest. Vzz is the tensor's principal value of largest size. A coupling is the size of eQVzz/h, for the isotope's tabulated quadrupole moment Q (Stone, IAEA, INDC(NDS)-0833, 2021). A site's number counts its element's sites in the structure's order. The gradients are calculated with harder PAW data than usual, which can change the gradients at elements other than Np by about a tenth.", "Spin–orbit coupling is left out, which can move the gradients at and beside Np. In our tests it moved some heavy elements' by next to nothing, and Bi's in Bi₂Se₃ by over half.", "The remaining notes are on the crystal's structure and ground state.", "Where empty 5f levels set the gap, that in r²SCAN can be far narrower than a hybrid functional's, and we haven't tested it against measurement.", "With spin–orbit coupling a gap in r²SCAN is usually too narrow, so it needn't be nearer the real one than the gap without."], "caution": "Some of these results are doubtful; see the notes after them.", "structure": {"cell": {"a": 4.331, "b": 5.94, "c": 10.871}, "sites": [["K", "2a", 0, 0, 0], ["Na", "4j", 0.5, 0, 0.2763], ["Np", "2c", 0.5, 0.5, 0], ["O", "2d", 0.5, 0, 0.5], ["O", "8l", 0, 0.2266, 0.3723]], "relaxed_in": "r²SCAN", "starting_structure": "a calculated one from the Alexandria database"}, "values": {"sites": {"K": {"Vzz_1e21_V_per_m2": 2.48, "asymmetry": 0.07, "isotope": "39K", "quadrupole_coupling_size_MHz": 3.62, "highest_NQR_line_MHz": 1.81}, "Na": {"Vzz_1e21_V_per_m2": 1.35, "asymmetry": 0.75, "isotope": "23Na", "quadrupole_coupling_size_MHz": 3.4, "highest_NQR_line_MHz": 1.85}, "Np": {"Vzz_1e21_V_per_m2": -55.3, "asymmetry": 0.0, "Vzz_axis": "along a (towards a neighbouring O)"}, "O1": {"Vzz_1e21_V_per_m2": 3.35, "asymmetry": 0.06, "isotope": "17O", "quadrupole_coupling_size_MHz": 2.07, "highest_NQR_line_MHz": 0.622}, "O2": {"Vzz_1e21_V_per_m2": 3.11, "asymmetry": 0.94, "isotope": "17O", "quadrupole_coupling_size_MHz": 1.92, "highest_NQR_line_MHz": 0.514}}}, "ground_state": {"method": "r²SCAN", "program": "dft", "energy_above_hull_meV_per_atom": 39, "magnetic_order": "none"}, "notes_on_the_results": {"notes": ["Where the asymmetry is near 1, Vzz's sign and axis say little."]}, "run_times": {"this_property": ["r²SCAN single point with electric field gradients (9 atoms, 300 k-points, 800 eV cutoff): 19 s on 4 vCPUs (AMD EPYC)."]}}